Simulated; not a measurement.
{"formula": "K2PdSe10", "space_group": "Pbam", "property": "a calculation that gave no result", "of": "a U for most anions' p and metals' d shells, and the gap", "method": {"name": "ACBN0, starting from the crystal as relaxed in r²SCAN+rVV10", "program": "Octopus 16.4", "in_general": "ACBN0 gives most anions' p shells and most metals' filled or filling d shells a U, from their Hartree–Fock energy, self-consistently in PBEsol without spin–orbit coupling. Its orbitals aren't orthogonalised, which can change gaps by 1 eV. A magnet starts from its ground state's order, and its orbitals' states aren't searched. On 67 crystals, four magnetic, our tests missed measured gaps by 0.5 eV on average, and by up to 2.4. Our own scripts read the gaps from them."}, "notes": ["Its times may leave out other runs that it had begun."], "structure": {"cell": {"a": 8.32, "b": 16.477, "c": 10.994}, "sites": [["K", "4g", 0.2234, 0.1222, 0], ["K", "4h", 0.2428, 0.387, 0.5], ["Pd", "4e", 0, 0, 0.2513], ["Se", "4g", 0.1443, 0.409, 0], ["Se", "4h", 0.1758, 0.1779, 0.5], ["Se", "8i", 0.0337, 0.8535, 0.2315], ["Se", "8i", 0.1539, 0.6516, 0.3318], ["Se", "8i", 0.2011, 0.3238, 0.1673], ["Se", "8i", 0.2085, 0.5167, 0.2701]], "relaxed_in": "r²SCAN+rVV10", "starting_structure": "a measured one from the Crystallography Open Database"}, "notes_on_the_results": {"notes": ["The calculation was stopped at our limit on time or memory, which doesn't show that ACBN0 fails here."]}, "run_times": {"this_calculation": ["Octopus, PBEsol ACBN0 self-consistent DFT+U ground state, unfinished (52 atoms, 2×2×2 k-mesh, 50×66×98 real-space grid): 1.7 h on 60 vCPUs (Intel Xeon)."]}}